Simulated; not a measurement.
{"molecule": "GaMe2(OtBu)", "what": "The cross section and rate for the ionisation of (tert-butoxo)dimethylgallium by electrons, with its polarisability, in the gas", "formula": "C6H15GaO", "ligands": {"Me": "methyl", "OtBu": "tert-butoxo"}, "about": "Each species is calculated as one molecule in vacuum, in its lowest form found. Molecules are chosen to fill series, and some have never been made.", "series": ["The ions of MMe2(OtBu), in the gas", "The ions of Ga(OtBu)X2, in the gas", "The ions of GaMe2X, in the gas"], "method": {"structure": "The lowest form found of the neutral, a singlet, from starts that the learned potential OrbMol-v2 proposed. It was relaxed in ωB97X-D3(BJ), in PySCF.", "cross_section": "The binary-encounter-Bethe (BEB) model of Kim and Rudd (Phys. Rev. A 50, 3954), a formula with no fitted constant, on the binding and kinetic energies of Hartree–Fock orbitals from PySCF 2.15.1. Those are in def2-TZVP. The level with the largest share (59%) of the orbital that ωB97X-D3(BJ)'s ion lacks is moved to ωB97M-V's vertical ionisation energy, as is any that lies above that, and the others keep Hartree–Fock's energies, which are often too deep. The rates depend strongly on those levels, so they're rougher than the peak. It's the total over all the ions that a collision gives, but leaves out excitation followed by autoionisation. Orbitals of like energies are listed together. Atoms beyond Ne have that basis uncontracted, and SBKJC core potentials, after Huo and Kim (Chem. Phys. Lett. 319, 576). Ionisation from those cores is left out.", "on_G₀W₀'s_levels": "The same sum, on ωB97X-D3(BJ)'s orbitals in that basis, with their binding energies from PySCF's G₀W₀ (density-fitted, by analytic continuation), and with no level moved. Each estimates a band of the photoelectron spectrum, without spin–orbit coupling, though beyond about 20 eV a real band often breaks up into satellites. Levels that DFT puts deeper than 40 eV only keep DFT's energies, and are marked so. A level's make-up is Löwdin's, in the free atoms' orbitals.", "dipole_and_polarisability": "ωB97M-V without its VV10 term, in PySCF, with all electrons in x2c-TZVPPall and diffuse functions. The polarisability is the electronic part alone, from the dipole in small static fields."}, "checks_against_measurements": ["On 13 measured peak cross sections of main-group molecules (etchants, CO2 and halides of Si, Ga, Ge and Sn), BEB on Hartree–Fock's levels is off by a mean of 1.54 Å² (20.6%), and it misses the limits that were set beforehand (20% in values, 50% in their differences, and 85% of those with the right sign). Its mean signed error is -9.8%, and its largest is 3.71 Å². Its differences between related molecules are 38% off, and 10 of the 11 that are clearly not zero have the right sign. On those 13, BEB on G₀W₀'s levels is off by 22.7%, and misses the limits too. On 7 more (alcohols, oxides of nitrogen and C2H2), which are too few to judge, the two are off by 12.5% and 20.6%, or 16.1% and 19.5% with a rough value for SiMe4.", "The rates, and the cross sections away from the peak, aren't checked.", "On 240 measured photoelectron bands up to 20 eV, of 50 small closed-shell molecules with no metal (matched in order), G₀W₀ is off by a mean of 0.24 eV (1.6%) and at most 1.0 eV, which passes the limit of 3% that was set beforehand. On 58 measured first bands of closed shells, many with heavy atoms, G₀W₀ is off by a mean of 0.15 eV (1.3%) and at most 0.5 eV, which passes the limit of 3% that was set beforehand. Radicals' aren't checked.", "On 16 measured polarisabilities (of hydrides, halides, three metallocenes and OsO4), ωB97M-V is off by a mean of 0.31 Å³ (3.6%), which passes the limit of 6% that was set beforehand, as do its trends. It had no case like this one, so this counts as unchecked."], "vertical_ionisation_energy_eV": {"ωB97M-V": 9.34, "PBE0-D3(BJ)": 9.0, "r²SCAN-D4": 8.77, "B2GP-PLYP-D3(BJ)": 9.46}, "Hartree–Fock_orbitals_[binding_eV,kinetic_eV,electrons]": [[10.5, 40.7, 2, "moved to the ionisation energy"], [11.2, 50.1, 4], [12.9, 37.3, 2], [13.3, 38.3, 4], [13.8, 28.5, 2], [14.3, 30.1, 2], [14.6, 26.7, 6], [15.1, 27.4, 6], [16.6, 30.1, 4], [17.1, 35.5, 2], [20.2, 44.0, 2], [24.9, 37.2, 4], [25.3, 35.3, 4], [28.3, 53.4, 2], [31.4, 342.7, 10], [35.5, 80.4, 2], [122.6, 166.7, 6], [178.5, 88.6, 2], [305.2, 435.9, 12], [558.1, 794.4, 2]], "BEB_cross_section_Å²": {"10 eV": 0.0871, "12 eV": 0.486, "15 eV": 1.85, "20 eV": 6.41, "30 eV": 13.2, "50 eV": 19.1, "70 eV": 20.5, "100 eV": 20.3, "200 eV": 16.4, "500 eV": 9.89, "1000 eV": 6.1}, "its_peak": {"eV": 78, "Å²": 20.6}, "BEB_rate_coefficient_for_Maxwellian_electrons_m³_per_s": {"kT = 2 eV": {"value": 3.3e-16, "with_the_methods'_highest_and_lowest_ionisation_energies": [3.2e-16, 4.1e-16]}, "kT = 3 eV": {"value": 3e-15, "with_the_methods'_highest_and_lowest_ionisation_energies": [3e-15, 3.4e-15]}, "kT = 5 eV": {"value": 2.2e-14, "with_the_methods'_highest_and_lowest_ionisation_energies": [2.2e-14, 2.4e-14]}, "kT = 10 eV": {"value": 1.3e-13, "with_the_methods'_highest_and_lowest_ionisation_energies": [1.3e-13, 1.3e-13]}}, "on_G₀W₀'s_levels": {"G₀W₀_levels_[binding_eV,kinetic_eV,electrons,make-up]": [[9.6, 53.4, 2, "48% C 2p, 37% O 2p"], [9.8, 57.1, 2, "65% O 2p, 22% C 2p"], [10.3, 43.6, 2, "57% C 2p"], [12.2, 37.0, 4, "58% C 2p, 26% H 1s"], [12.2, 43.1, 2, "43% C 2p, 28% O 2p"], [13.0, 29.2, 2, "57% C 2p, 42% H 1s"], [13.7, 29.2, 4, "58% C 2p, 33% H 1s"], [13.9, 27.6, 6, "59% C 2p, 36% H 1s"], [14.2, 27.4, 4, "55% C 2p, 30% H 1s"], [15.3, 29.7, 4, "62% C 2p, 24% H 1s"], [15.8, 36.2, 2, "51% C 2p"], [18.1, 47.7, 2, "25% C 2p, 22% C 2s"], [21.8, 48.5, 2, "48% C 2s, 37% H 1s"], [22.2, 42.7, 4, "48% C 2s, 34% H 1s"], [22.3, 38.3, 2, "47% C 2s, 33% H 1s"], [24.4, 176.6, 2, "41% Ga 3d, 26% C 2s"], [25.7, 225.9, 2, "60% Ga 3d, 22% C 2s"], [25.7, 337.8, 8, "95% Ga 3d"], [29.8, 71.9, 2, "58% O 2s"], [104.8, 165.6, 6, "100% Ga 3p", "DFT's"], [155.6, 87.9, 2, "99% Ga 3s", "DFT's"], [279.3, 435.5, 12, "99% C 1s", "DFT's"], [521.9, 793.8, 2, "100% O 1s", "DFT's"]], "BEB_cross_section_Å²": {"10 eV": 0.059, "12 eV": 0.644, "15 eV": 2.76, "20 eV": 8.02, "30 eV": 15.5, "50 eV": 21.6, "70 eV": 23.0, "100 eV": 22.5, "200 eV": 18.2, "500 eV": 10.9, "1000 eV": 6.75}, "its_peak": {"eV": 76, "Å²": 23.1}, "BEB_rate_coefficient_for_Maxwellian_electrons_m³_per_s": {"kT = 2 eV": 4.5e-16, "kT = 3 eV": 4e-15, "kT = 5 eV": 2.8e-14, "kT = 10 eV": 1.5e-13}, "agreement": "Its first level, at 9.62 eV, is 3% above ωB97M-V's vertical ionisation energy. Its peak is 12% above that on Hartree–Fock's levels, and its rate at kT = 3 eV is 31% above theirs."}, "in_ωB97M-V": {"dipole_moment_D": 1.38, "mean_polarisability_Å³": 16.1}, "atoms_in_ωB97X-D3(BJ)_Å": "Ga 0.000 0.000 0.000; C -1.728 -0.868 0.302; H -1.607 -1.957 0.392; H -2.193 -0.490 1.228; H -2.428 -0.655 -0.521; C 0.296 1.901 -0.402; H 1.218 2.294 0.050; H -0.553 2.508 -0.054; H 0.378 2.038 -1.493; C 3.057 -0.270 -1.355; C 2.745 -0.953 -0.019; C 3.414 -2.331 0.032; C 3.231 -0.092 1.153; O 1.346 -1.184 0.103; H 2.661 -0.874 -2.187; H 4.143 -0.152 -1.499; H 2.602 0.732 -1.403; H 3.048 -2.957 -0.796; H 3.164 -2.835 0.978; H 4.510 -2.248 -0.046; H 2.977 -0.580 2.107; H 2.754 0.901 1.133; H 4.322 0.056 1.118", "run_times": ["ωB97X-D3(BJ) relaxations of a neutral species, with its vibrations, and its single points in four functionals and with spin–orbit coupling, and its ions at that structure, its Hartree–Fock orbitals and its dipole in small fields, in PySCF (23 atoms): 910 s on 8 vCPUs (AMD EPYC).", "ωB97X-D3(BJ) single points of a neutral and its cation, with the neutral's Hartree–Fock orbitals and G0W0 levels, in PySCF (23 atoms): 253 s on 8 vCPUs (AMD EPYC)."]}